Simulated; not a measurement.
{"formula": "Ce2H2I3Cl", "space_group": "P3m1", "property": "magnetic ordering temperature, exchange couplings and magnons", "method": {"name": "r²SCAN+rVV10 fit to collinear orders' energies, with a classical Monte Carlo", "program": "The DFT code and UppASD 6.0.2", "known_error": "Our tests had too few crystals with such spins to give its error."}, "notes": ["These values belong to the calculated collinear order, which may well not be the real one, and another order would have others.", "The couplings are from the energies of collinear orders, with the relaxed crystal held. 21 runs were made, in cells of up to 32 atoms, of which 5 are left out, for moments that changed their sizes or directions. The k-meshes have 24 to 98 points. The order's distortion, which is averaged out of the structure, is left out of these runs too. It lowers the calculated order, so the model can understate that order's stability and its ordering temperature.", "The Curie–Weiss temperature is much rougher than an ordering temperature, and can have the wrong sign where couplings compete.", "With the same couplings, quantum spins S would have mean-field and Curie–Weiss temperatures (S + 1)/S times as large as these classical ones.", "An element's sites are numbered as they come in the structure.", "The remaining notes are on the crystal's structure and ground state.", "r²SCAN leaves the 4f electron of trivalent Ce at the Fermi level, which can make an insulator a metal. A partly filled 4f shell has several states in r²SCAN, and a calculation can end in one that is up to 0.1 eV per atom above the lowest.", "Beside the open 4f shell of trivalent Ce, Eu or Yb, the gap in r²SCAN+rVV10 usually opens at the 4f levels, and was 4 to 8 times too narrow in our tests on five oxides.", "r²SCAN+rVV10 can choose the wrong magnetic order, or give one to a crystal that really has none."], "caution": "Some of these results are doubtful; see the notes after them.", "structure": {"cell": {"a": 4.118, "c": 14.827}, "sites": [["Ce", "1a", 0, 0, 0], ["Ce", "1a", 0, 0, 0.4726], ["H", "1b", "1/3", "2/3", 0.4763], ["H", "1c", "2/3", "1/3", 1], ["I", "1b", "1/3", "2/3", 0.1471], ["I", "1b", "1/3", "2/3", 0.8529], ["I", "1c", "2/3", "1/3", 0.6209], ["Cl", "1c", "2/3", "1/3", 0.3591]], "relaxed_in": "r²SCAN+rVV10", "starting_structure": "a calculated one from the Open Quantum Materials Database"}, "values": {"neel_temperature_K": null}, "ground_state": {"method": "r²SCAN+rVV10", "program": "dft", "energy_above_hull_meV_per_atom": 5, "magnetic_order": "antiferromagnetic", "kind_of_order_is_decided_in_this_method": false}, "notes_on_the_results": {"notes": ["Those differ slightly, which adds to the error of any difference between the runs, and can by itself fail a check.", "The fit is too poor for any of the figures below to be given as a value. Such a misfit comes from couplings of more than two spins, from orbitals that are filled differently in different orders, or from longer couplings than could be fitted.", "They are fitted to E = −Σ J e·e over pairs of unit vectors, so a positive J favours parallel spins. There are 7 couplings, out to 8.1 Å, which take in those of longer bonds. Of the couplings, 5 are too small to tell from none, and taken as none. The fit misses the energies by 42 meV per spin, where those energies span 190 meV per spin. The spins are Ce1 1.0 and Ce2 1.0 μB, by the orders' net moments. Spin–orbit coupling is left out, and the functional describes the f moments of Ce badly, so what follows may be far from the truth.", "The chief couplings in meV, each with the first atom's number of such neighbours and how their spins lie: Ce1–Ce1 −60.3 (6 at 4.12 Å, 67% opposed); Ce1–Ce2 +13.3 (6 at 8.13 Å, 67% opposed).", "All of one atom's couplings add up to: Ce1 +94.1, Ce2 −26.6 meV. In such a sum each counts as positive where it favours this order. In the model, parallel spins lie 67 meV per spin above this order, with the structure held.", "Cooled in UppASD, the model ends in a spiral or canted state, 48 meV per spin below this order. That gain is 74.1% of the cooled state's energy. In that state the Ce1–Ce1 pairs at 4.12 Å that are parallel in this order have a mean cosine of −0.50, and the Ce1–Ce2 pairs at 8.13 Å that are opposed in this order have a mean cosine of +0.50. The gain is under twice what the fit misses its own energies by, so it doesn't show which state is really lower.", "In a classical Monte Carlo (UppASD) the cooled state orders at 253 K, against 733 K in mean field. That state isn't the collinear order that was calculated. In one direction its order has next to no stiffness, since its layers or chains are hardly coupled or since couplings cancel, and a lone layer or chain of such spins never quite orders. So the Monte Carlo's figure is only an estimate: the temperature at which the order spreads across the finite sample that was simulated, or across one of its layers. Whether and where the real crystal orders would depend on its anisotropy and on quantum fluctuations, which are left out. The Curie–Weiss temperature is −388 K for these classical spins.", "The remaining notes are on the crystal's structure and ground state.", "The magnetic order is undecided, since the states that were compared may fill their orbitals differently.", "In its magnetic order, a distortion strains the crystal by up to 0.3% and shifts atoms by up to 0.01 Å, which is averaged out in the structure that is given."]}, "run_times": {"this_property": ["r²SCAN+rVV10 single point, 15 runs (spin-polarised): from 2.7 min (16 atoms, 40 k-points) to 51 min (32 atoms, 24 k-points) on 16 vCPUs, summing to 4.6 h.", "r²SCAN+rVV10 single point, 5 runs (spin-polarised): from 3.8 min (8 atoms, 98 k-points) to 29 min (16 atoms, 49 k-points) on 4 vCPUs (Intel Xeon), summing to 77 min.", "r²SCAN+rVV10 single point, with its SCF unconverged, 2 runs (32 atoms, 24 k-points, spin-polarised): 7.7 to 32 min each on 16 vCPUs (Intel Xeon).", "r²SCAN+rVV10 single point (32 atoms, 24 k-points, spin-polarised): 3.0 min on 16 vCPUs (Intel Xeon).", "UppASD, classical Heisenberg Monte Carlo temperature scan with the model's ground state (4 spins and 18 couplings per cell, supercells of some thousands of spins): 34 s on 16 vCPUs (AMD EPYC).", "Together these used 90 vCPU-hours."]}}